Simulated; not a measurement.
{"film": "amorphous In–Ga–Zn oxide (In:Ga:Zn = 3:1:1)", "defect": "one added F", "series": "Added F atoms in amorphous In–Ga–Zn oxide (In:Ga:Zn = 3:1:1), from site to site", "method": "Plane-wave PAW DFT in our DFT code, at the one k-point (¼, ¼, ¼) and at the film's own fixed lattice. r²SCAN found the structures, with the middle of a smooth cutoff at 330 eV in the searches and then at 540 eV. HSE06, DD-PBE0 and HISS are single points at those structures, at 510 eV. DD-PBE0 has 1/ε∞ = 0.26 of exact exchange, by the film's calculated ε∞, and HISS is a double range-separated hybrid. An even number of electrons was relaxed without spin, and then tested for a lower magnetic state in r²SCAN, but not in the hybrids. \"HSE06, relaxed\" is no single point, but has each structure converged again in HSE06. At each charge DFT relaxed starting structures about the site. Where a first round of those gave a form of the wanted sort, with an even number of electrons, a learned potential proposed more. The lowest form of that sort was taken, which needn't be the lowest in the cell. Where hops were searched, it then settled, step by step, into any lower minimum that it reaches with its charge kept, either over less than 0.2 eV or, if that minimum is no hop away, by a way no higher than its lowest hop. The film wasn't annealed about it. Only the ion F⁻ was searched, between the film's atoms or in the place of an O that it pushes out. The first starts lay within about 3.5 Å of the chosen O, and were followed wherever they relaxed to. A formation energy has the Fermi level at the same method's conduction edge, counts F from ½F₂ at rest, and has Kumagai and Oba's correction for a charge's images. The edges are from a 2×2×2 mesh through Γ. Electrons that spread over more than a quarter of the atoms are the band's, and give no value. Atoms' charges and spins, lengths and harmonic wavenumbers are r²SCAN's, the last with all but the defect's own atoms held. A free energy adds the ideal gases, those atoms' modes and an O₂'s spin states, less the chosen O's three modes for each O of the film that those atoms include or replace, and no other change in the film's vibrations or edges. To see whether the glass itself had relaxed, each of r²SCAN's forms was undone and relaxed, which can miss a gain. A form one hop away wasn't, and may include one. It's the end of a hop that was recorded, and others may end lower. In, Ga and Zn count as bonded to O, F or N within 2.65, 2.35 and 2.5 Å, and to Cl within 0.35 more. Two anions are bonded within 2.1 Å, or 2.3 with Cl. A metal's count of O leaves out an added O₂. Its bond to O is broken or made if it passes that length by 0.15 Å on both sides. Coordinates are in Å from the middle of the defect's anions, or from the O that has most of a lone hole, as are a form's distances to the chosen site and to other forms. The film's change leaves out any atom that is added or taken out, with its bonds.", "film's_making": "The film is modelled by 8 cubic, periodic and stoichiometric cells of 168 atoms, with no surface and no hydrogen of their own. A learned potential cooled each from a melt, at 10 K/ps from 1,900 to 700 K, at no pressure. r²SCAN relaxed the cells to zero pressure, though a cube keeps a shear stress of about 1 GPa, and aged them: it put a vacancy (neutral, and +2) or a proton at each O, or a hydride beside each metal atom, relaxed, undid that and relaxed again, and kept any form that was over 0.04 eV lower with no O–O or metal–metal bond. A wider search can still find lower ones. A sputtered or ALD film isn't made so, and its structure may differ.", "known_errors": "At 30 sites of ten such defects in three compositions, r²SCAN's search was repeated with up to twice the starts and other random shakes. Of their 55 forms, 51 kept their energy within 0.05 eV. The other four differed by 0.3 to 0.5 eV (20 to 35% of r²SCAN's mean gap), two each way, so a search can miss a lower form. In cells four times as large, relaxed again in r²SCAN at the lower cutoff and with no new search, 55 formation energies moved by 0.13 eV, and 39 levels by 0.12 (root mean squares; both about 9% of that gap). Those of charged added O, of two holes and of two trapped electrons moved by up to 0.5. At the same structures, 16 r²SCAN levels differed in VASP by 0.04 eV, and 47 formation energies by 0.08 (root mean squares; 3 and 6% of that gap).", "lab_check": "No energy or level of this defect in an amorphous film was compared with a measurement, so those and their trends with composition are unchecked. In crystals, the enthalpies of making ZnF₂ and GaF₃ from their metals' oxides and F₂, with O₂ given off, were compared with measured ones, at 298 K and with r²SCAN's harmonic modes. HSE06's were 2.5% off (0.05 eV for each F; a root mean square), within our bar of 0.2 eV, r²SCAN's and DD-PBE0's 3%, and HISS's 6%. HSE06's gap of amorphous InGaZnO₄ is 21% under measured ones, and DD-PBE0's and HISS's are 8 to 9% over.", "cell": {"atoms": "In42 Ga14 Zn14 O98", "side_Å": 13.0, "film's_density_g/cm³": 6.27}, "site": "cell 3, site 118, an O that was chosen at random, apart from its cell's others", "cell's_gap_eV": {"r²SCAN": 1.14, "HSE06": 2.22, "DD-PBE0": 3.01, "HISS": 3.12, "HSE06, relaxed": 2.33}, "calculated_static_permittivity_in_the_correction": 13.9, "charges": [{"charge": "−1", "starting_structures": "45", "it_is": "a fluoride ion", "its_anions": [{"atom": "F", "its_metals_(and_how_many_O_each_has)": "Ga at 2.13 Å (4 O), In at 2.13 Å (5 O)", "Bader_charge_e": -0.81}], "from_the_chosen_site_Å": 3.79, "film's_change": {"furthest_move": "O by 0.42 Å"}, "atoms_within_3.5_Å_xyz": "F 0.00 0.00 0.00; Ga -0.14 -0.33 2.10; In 1.19 1.77 -0.03; O 0.39 -2.00 1.55; O 1.16 1.02 2.10; O 1.64 0.81 -1.89; O -1.80 0.36 1.90; O -0.65 2.72 -0.53; Ga 2.30 -0.93 -1.51; In -1.20 -2.67 0.43; O -1.78 -1.94 -1.39; O 2.94 -1.13 0.20; In -2.27 2.15 0.95; Zn 2.86 -0.01 1.85; O 1.36 -2.33 -2.19", "its_own_atoms'_wavenumbers_cm⁻¹": [371, 295, 194], "formation_energy_eV": {"r²SCAN": -2.46, "HSE06": -2.41, "DD-PBE0": -2.78, "HISS": -3.07, "HSE06, relaxed": -2.45}, "of_which_the_images'_correction_in_r²SCAN_eV": 0.1, "to_add_for_a_free_energy_eV": {"against": "1 bar of F₂", "100 °C": 0.33, "250 °C": 0.45}}], "note_on_the_runs": "A run of rough relaxations has up to four, with the time of all and the steps of the longest.", "run_times": ["rough r²SCAN relaxations of a search, in our DFT code, 13 runs (168 to 169 atoms): 116 to 1,302 s each on 4 vCPUs (AMD EPYC, Intel Xeon).", "relaxations with a learned potential, and not DFT (169 atoms): 7 s on one shared H100.", "r²SCAN relaxation and single point, in our DFT code, 2 runs (168 to 169 atoms): 162 to 217 s each on 8 vCPUs (AMD EPYC).", "single points in HSE06, DD-PBE0, HISS, with the search for lower states, in our DFT code (169 atoms): 53 s on one H100.", "HSE06 relaxation and single point, in our DFT code (169 atoms): 31 s on one H100.", "r²SCAN force constants by finite differences, in our DFT code, 2 runs (168 to 169 atoms): 190 to 226 s each on 8 vCPUs (AMD EPYC).", "the molecule F₂ in each method, with its modes, in our DFT code (2 atoms): 148 s on 8 vCPUs (AMD EPYC).", "rough r²SCAN relaxations of a search, in our DFT code (168 atoms): 112 s on 8 vCPUs (Intel Xeon).", "single points in HSE06, DD-PBE0, HISS, with the search for lower states, in our DFT code (168 atoms): 48 s on one H200.", "HSE06 relaxation and single point, in our DFT code (168 atoms): 31 s on one H200.", "single points in r²SCAN, HSE06, DD-PBE0, HISS, with the search for lower states, in our DFT code (168 atoms): 135 s on one H200.", "single points in HSE06, with the search for lower states, in our DFT code (168 atoms): 39 s on one H200."]}